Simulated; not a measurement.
{"formula": "C6H3Li2N3O7", "space_group": "P2_1", "property": "effective masses", "method": {"name": "r²SCAN+rVV10 without spin–orbit coupling or phonons, as the bare bands' conductivity masses, averaged over each edge's carriers at 300 K", "program": "The DFT code and BoltzTraP2 26.3.1"}, "notes": ["A carrier's mass is the harmonic mean over directions.", "The distance to the next band is the least at one k-point, among the states within 0.1 eV of the edge.", "Values are capped at 50 mₑ. A heavier mass is only rough, and the interpolation's noise can make it far too light.", "Coordinates of k are in the reciprocal axes of the conventional cell.", "The remaining notes are on the crystal's structure and ground state.", "The gap in r²SCAN+rVV10 is typically 20 to 30% too narrow, by our tests."], "caution": "Some of these results are doubtful; see the notes after them.", "values": {"electron_mass_mₑ": 4.4, "electron_masses_by_direction_mₑ": {"at 23° from a": 2.2, "at 11° from [101]": 4.8, "along b": "over 50"}, "electron_density_of_states_mass_mₑ": 5.5, "effective_density_of_conduction_states_at_300_K_per_cm3": 3.3e+20, "conduction_bottom_at": "zone-boundary point k = (0, 0, 0.5)", "distance_to_the_next_conduction_band_eV": 0.0, "hole_mass_mₑ": 8.8, "hole_masses_by_direction_mₑ": {"along a": 3.2, "along b": 49, "normal to the ab plane": "over 50"}, "hole_density_of_states_mass_mₑ": 9.6, "effective_density_of_valence_states_at_300_K_per_cm3": 7.5e+20, "valence_top_at": "zone-boundary point k = (0.5, 0, 0)", "distance_to_the_next_valence_band_eV": 0.0}, "structure": {"cell": {"a": 4.637, "b": 15.447, "c": 5.984, "beta": 96.22}, "sites": [["Li", "2a", 0.1692, 0, 0.3032], ["Li", "2a", 0.2663, 0.9301, 0.8617], ["C", "2a", -0.0008, 0.261, 0.0615], ["C", "2a", 0.1037, 0.1764, 0.1024], ["C", "2a", 0.0597, 0.3234, 0.8754], ["C", "2a", 0.1444, 0.6689, 0.5857], ["C", "2a", 0.2541, 0.7518, 0.6304], ["C", "2a", 0.2954, 0.1227, 0.9631], ["O", "2a", 0.0812, 0.8911, 0.1407], ["O", "2a", -0.0097, 0.4705, 0.4049], ["O", "2a", 0.3112, 0.0446, 1.0066], ["O", "2a", 0.2507, 0.3038, 0.744], ["O", "2a", 0.4282, 0.1602, 0.8147], ["O", "2a", 0.3659, 0.4154, 0.2729], ["O", "2a", 0.4146, 0.491, 0.5815], ["N", "2a", -0.0278, 0.6321, 0.7203], ["N", "2a", 0.1824, 0.7961, 0.8049], ["N", "2a", 0.2616, 0.4588, 0.4197], ["H", "2a", 0.2006, 0.6321, 0.4426], ["H", "2a", 0.3428, 0.2367, 0.7814], ["H", "2a", 0.4002, 0.7832, 0.5257]], "relaxed_in": "r²SCAN+rVV10", "starting_structure": "a measured one from the Crystallography Open Database"}, "ground_state": {"method": "r²SCAN+rVV10", "program": "dft", "energy_above_hull_meV_per_atom": 351, "magnetic_order": "none"}, "notes_on_the_results": {"notes": ["Electrons, whose edge lies at the zone-boundary point k = (0, 0, 0.5): 2.17 mₑ at 23° from a, 4.85 at 11° from [101] and 110 along b, with a harmonic mean of 4.43. Their density-of-states mass, with all bands and valleys, is 5.52 mₑ. At the edge's own wavevector, the next band lies 0.01 eV higher. Among the states within 0.1 eV of the edge, that vertical distance falls to zero.", "Holes, whose edge lies at the zone-boundary point k = (0.5, 0, 0): 3.24 mₑ along a, 49.3 along b and 80 normal to the ab plane, with a harmonic mean of 8.77. Their density-of-states mass, with all bands and valleys, is 9.64 mₑ. At the edge's own wavevector, the next band lies 0.03 eV lower. Among the states within 0.1 eV of the edge, that vertical distance falls to zero.", "The remaining notes are on the crystal's structure and ground state.", "Its volume ends 5% smaller than in the measured structure from which it began."], "on_the_method": {"known_error": "We have no test on bands as narrow as its electrons' and holes', whose masses depend strongly on the functional, and whose real carriers often hop as small polarons."}}, "run_times": {"this_property": ["r²SCAN+rVV10 single point with band energies, 4 runs (42 atoms, 20 k-points): from 29 s (bands at 54 k-points) to 89 s (bands at 320 k-points) on 16 vCPUs (AMD EPYC), summing to 4.1 min.", "BoltzTraP2, band interpolation and Boltzmann transport (42 atoms, 6 bands, 294 irreducible k-points): 3 s on 4 vCPUs (AMD EPYC).", "Together these used 66 vCPU-minutes."]}}